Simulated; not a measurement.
{"formula": "Sr3Cu2Sc2O5S2", "space_group": "I4/mmm", "property": "surface energy and band edges", "of": {"face": "(0 0 1)", "termination": "half a plane of Cu, with S at 1.32 Å beneath it as cut"}, "method": {"name": "r²SCAN on a slab, with HSE06 for the band edges that are marked so", "program": "dft", "known_error": "In our tests on ten faces, ionisation energies were on average 0.4 eV off in HSE06 and 0.8 in r²SCAN, and up to 1.1 and 1.7 too low (MgO), and seven faces' affinities 0.3 and 0.4 eV off on average, and up to 0.9 and 1.2; the surface energy is untested."}, "notes": ["The cut leaves half of one plane on each side, and a face that ends in a whole plane can have very different values.", "The cut breaks 24.2 Cu–S (2.42 Å) bonds per nm², besides 12.1 Cu–Cu (2.88 Å) contacts, for the two new faces together.", "The slab is bare and stoichiometric. A learned potential (PET-OMat) chose its cut and starting positions, from which r²SCAN relaxed it, with its middle held. A reconstruction may have been missed.", "The remaining notes are on the crystal's structure and ground state.", "r²SCAN puts Cu's and Ag's filled d levels too high, so such a compound's gap is typically 0.8 to 1.5 eV too narrow, and can close."], "values": {"surface_energy_J_per_m2": 0.75, "ionisation_energy_eV": 5.07, "electron_affinity_eV": 2.81, "ionisation_energy_hse06_eV": 5.62, "electron_affinity_hse06_eV": 2.52, "gap_at_face_eV": 2.26, "tensile_surface_stress_averaged_over_directions_N_per_m": -1.2, "outer_atoms_move_out_from_slab_middle_A": {"Cu": -0.53}}, "structure": {"cell": {"a": 4.068, "c": 25.936}, "sites": [["Sr", "2a", 0, 0, 0], ["Sr", "4e", 0, 0, 0.1445], ["Cu", "4d", 0, 0.5, 0.25], ["Sc", "4e", 0, 0, 0.4237], ["O", "2b", 0, 0, 0.5], ["O", "8g", 0, 0.5, 0.0864], ["S", "4e", 0, 0, 0.3009]], "relaxed_in": "r²SCAN", "starting_structure": "a measured one from the Crystallography Open Database", "slab": {"atoms": 56, "thickness_A": 25.9, "surface_cell": {"a": 5.75, "b": 5.75, "gamma": 90.0}}}, "ground_state": {"method": "r²SCAN", "program": "dft", "energy_above_hull_meV_per_atom": 46, "magnetic_order": "none"}, "run_times": {"this_property": ["The learned potential PET-OMat, first guess at the structure, which DFT may not use (14 atoms): 10 s on 4 vCPUs (AMD EPYC).", "The learned potential PET-OMat, screening and relaxations of candidate slabs, 3 runs (at most 128 atoms): from 2.5 min (1 face) to 7.7 min (14 faces) on 16 vCPUs, summing to 13 min.", "r²SCAN relaxation in a fixed cell (28 atoms, 9 k-points, cell with vacuum, 5 steps): 51 s on 4 vCPUs (Intel Xeon Platinum 8375C).", "r²SCAN relaxation in a fixed cell (84 atoms, 4 k-points, cell with vacuum, 7 steps): 7 s on one H100 GPU.", "r²SCAN single point, 4 runs: from 27 s (28 atoms, 32 k-points) to 44 s (28 atoms, 16 k-points, cell with vacuum) on 4 vCPUs, summing to 2.3 min.", "r²SCAN single point (84 atoms, 6 k-points, cell with vacuum): 48 s on 16 vCPUs (AMD EPYC).", "r²SCAN relaxation in a fixed cell, 8 runs (cell with vacuum): from 14 s (56 atoms, 9 k-points, 6 steps) to 8.1 min (140 atoms, 4 k-points, 7 steps) on 16 vCPUs, summing to 20 min.", "r²SCAN single point, 12 runs (cell with vacuum): from 14 s (42 atoms, 10 k-points) to 2.5 min (140 atoms, 6 k-points) on 16 vCPUs, summing to 11 min.", "r²SCAN single point, 5 runs: from 13 s (14 atoms, 70 k-points) to 47 s (42 atoms, 3 k-points, cell with vacuum) on 4 vCPUs, summing to 2.3 min.", "r²SCAN single point with band energies, 5 runs (cell with vacuum): from 76 s (56 atoms, 16 k-points, bands at 28 k-points) to 5.3 min (140 atoms, 6 k-points, bands at 17 k-points) on 16 vCPUs, summing to 12 min.", "r²SCAN single point with band energies (14 atoms, 49 k-points, bands at 1 k-point): 5 s on 4 vCPUs (AMD EPYC).", "HSE06 single point, 6 runs: from 18 s (14 atoms, 49 k-points) to 3.0 min (84 atoms, 2 k-points, cell with vacuum) on 16 vCPUs, summing to 8.8 min.", "Together these used 18 vCPU-hours and 7 s of an H100.", "These runs were for 5 cuts of its faces together."]}}